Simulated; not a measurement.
{"step": "CH3CH2C(O)CHCHCCHCH* → CH3CH2C(O)CCHCCHCH* + H*", "face": "Mo(110)", "about": "Part of a network of reactions for the thermal atomic layer deposition of Mo on itself. The slab was cut from the crystal at rev-vdW-DF2's lattice (a = 3.149 Å), and is 6.7 Å thick, with its lowest 50% of atoms held. In rev-vdW-DF2's tests of this slab with Cl, CO and an adatom, a finer k-mesh than the energies' moved an energy of adsorption by up to 0.03 eV (1.5%), a wider cell (where the site was the same) by 0.02 eV (0.8%), and more held layers by 0.02 eV (0.9%), where the percentages are of those energies' mean size. ", "method": "Plane-wave PAW DFT in our DFT code. rev-vdW-DF2 made the structures and vibrations, from starts that learned potentials proposed, and r²SCAN+rVV10, optB88-vdW and RPBE are single points on those structures. optB88-vdW is close kin to rev-vdW-DF2, so their agreement shows little, and RPBE has no dispersion, so it binds large fragments too weakly. A star marks what is adsorbed. Each fragment is alone in its cell on a clean face, where a film that grows is crowded and rough. Energies are electronic, with no zero-point energy unless they say so. The slab is Mo64, with its lowest 32 atoms held, in a cell of 1.12 nm² by 25 Å, with a dipole correction. Its k-mesh is 2×2 shifted for structures and 3×3 for energies, which are extrapolated from a Gaussian smearing of 0.2 eV. Each energy had a search for lower electronic states. rev-vdW-DF2's also tested for a magnet, and the other methods have spin only where it found one. Wavenumbers are with the slab held still, so by the reduced mass the stretch of a bond to one of its atoms is too low, by up to about half where that atom is much the lighter. Reactants and products are each at their lowest found, and apart, from runs that aren't among those timed here. Atoms count as bonded within 1.22 times the sum of their covalent radii plus 0.1 Å, and hollows of different stacking aren't told apart.", "search": "The learned potential PET-MAD began 18 scans and 40 guesses with the bonds half made, and refined the lowest, which it also tried at 24 other places. Another learned potential climbed from 32 copies of the lowest tops. DFT tried 4 of the lowest paths, and a lower one may exist. Moves between sites and conformers are taken to be faster than the step. One calculator jumped between all these structures, which is the likely cause of any warning on its trajectory's energy.", "known_errors": ["Against 15 barriers of small molecules on Ru, Rh, Ir and NiAl, derived from measurements (three are those of functionals that match molecular beams, one of them RPBE), the mean absolute error was 0.41 eV (46% of the mean size) in rev-vdW-DF2, 0.50 (55%) in r²SCAN+rVV10, 0.35 (39%) in optB88-vdW and 0.16 (18%) in RPBE. On average rev-vdW-DF2 put the 7 from the gas 0.56 eV (77%) too low, the 5 splittings on the surface 0.29 eV (31%) too low and the 3 recombinations 0.28 eV (22%) too high. In rev-vdW-DF2, 29 differences between them of over 0.2 eV (0.87 on average) were 58% off, and 86% had the right sign. So rev-vdW-DF2 missed our pass mark (0.2 eV and 25%, with differences under 50% off and 85% right in sign). RPBE met it. Trends between faces are barely tested. No measured case had a halogen, a precursor or a large ligand, or was on Mo or a silicide.", "A random 162 steps were searched again on PET-MAD alone, about three times as hard and from another seed. In rev-vdW-DF2 its top was over 0.1 eV lower (about 14% of a typical barrier) in 24, and that much higher in 11. Only 10 of the lower ones were converged saddles that lead to the products, and those were at most 0.5 eV lower.", "As a test of the program alone, VASP made r²SCAN+rVV10 single points on the same structures for 1099 steps of smaller fragments without spin. Its barriers differed from our DFT code's by a mean 0.004 eV (0.6% of their mean size), and by at most 0.03."], "outcome": "The top is a saddle that was converged on DFT's forces, with a negative curvature along its mode. DFT relaxations from its two sides gave the structures before and after it. Those could stop at 0.05 eV/Å, so either may be a shelf and no true minimum.", "top_above_the_reactants_eV": {"rev-vdW-DF2": 0.34, "r²SCAN+rVV10": 0.36, "optB88-vdW": 0.36, "RPBE": 0.36, "range": "0.02 eV, 6% of their mean size (0.02 eV without RPBE)"}, "reaction_energy_eV": {"rev-vdW-DF2": -0.5, "r²SCAN+rVV10": -0.62, "optB88-vdW": -0.44, "RPBE": -0.52, "range": "0.18 eV, 35% of their mean size (0.18 eV without RPBE)", "signs": "agree"}, "rates": {"about": "By transition-state theory, at kT/h over the highest in free energy of the top and the two sides, with no tunnelling, diffusion or count of equivalent paths. Where two fragments meet, a constant is per site, and is to be multiplied by both coverages. The adsorbate's atoms vibrate harmonically on a rigid slab, with imaginary modes and those under 50 cm⁻¹ raised to that, which understates the entropy of what is loosely bound.", "°C": [200, 300, 400], "forward": {"rev-vdW-DF2_zero_point_change_to_the_top_eV": -0.13, "rev-vdW-DF2_prefactor_over_the_top_at_300_°C_per_s": "1.2e+13", "log10_rate_constant_per_s": {"rev-vdW-DF2": [10.7, 11.2, 11.5], "r²SCAN+rVV10": [10.5, 11.0, 11.4], "optB88-vdW": [10.5, 11.1, 11.4], "RPBE": [10.5, 11.0, 11.4], "range": [0.2, 0.2, 0.1], "range_without_RPBE": [0.2, 0.2, 0.1]}}, "backward": {"rev-vdW-DF2_zero_point_change_to_the_top_eV": -0.02, "rev-vdW-DF2_prefactor_over_the_top_at_300_°C_per_s": "5.2e+12", "log10_rate_constant_per_s": {"rev-vdW-DF2": [3.9, 5.5, 6.6], "r²SCAN+rVV10": [2.5, 4.3, 5.6], "optB88-vdW": [4.4, 5.9, 6.9], "RPBE": [3.5, 5.2, 6.3], "range": [1.9, 1.6, 1.3], "range_without_RPBE": [1.9, 1.6, 1.3]}}}, "in_rev-vdW-DF2": {"apart": {"CH3CH2C(O)CHCHCCHCH*": "C to 3 Mo (×2); C to 1 Mo (×3); C to 2 Mo; H to 1 Mo; O to 2 Mo", "CH3CH2C(O)CCHCCHCH*": "C to 3 Mo (×3); C to 2 Mo (×2); C to 1 Mo; O to 2 Mo", "H*": "H to 3 Mo"}, "along_the_path": {"before": {"eV_against_the_top_on_the_structures_mesh": -0.35, "parting_C8–H9_Å": 1.16, "bonded": "C to 3 Mo (×2); C to 1 Mo (×3); C to 2 Mo; H to 1 Mo; O to 2 Mo"}, "top": {"eV_against_the_top_on_the_structures_mesh": 0.0, "parting_C8–H9_Å": 1.6, "bonded": "C to 3 Mo (×2); C to 1 Mo (×3); C to 2 Mo; H to 1 Mo; O to 2 Mo"}, "after": {"eV_against_the_top_on_the_structures_mesh": -0.84, "parting_C8–H9_Å": 2.72, "bonded": "C to 3 Mo (×2); C to 1 Mo (×3); C to 2 Mo; H to 3 Mo; O to 2 Mo"}}, "at_the_top": {"bonds_to_the_slab_Å": {"C1–Mo(s)": [2.16, 2.29, 2.37], "C3–Mo(s)": [2.26], "C5–Mo(s)": [2.15, 2.37, 2.53], "C6–Mo(s)": [2.29], "C8–Mo(s)": [2.2, 2.34], "H9–Mo(s)": [1.8], "C10–Mo(s)": [2.31], "O11–Mo(s)": [2.12, 2.22]}, "own_bonds_Å": {"C1–C3": 1.45, "C3–C5": 1.44, "C5–C6": 1.46, "C6–C8": 1.44, "C8–C10": 1.45, "C10–O11": 1.37, "C10–C12": 1.51, "C12–C15": 1.52}, "bader_charge_e": -2.46, "bader_charges_e": {"C1": -0.63, "C3": -0.14, "C5": -0.47, "C6": -0.16, "C8": -0.37, "C10": 0.4, "O11": -1.12, "C12": 0.06, "C15": 0.03}, "work_function_eV": {"clean": 4.84, "with_it": 4.25}, "d_band_centre_of_the_bonded_atoms_when_clean_eV": -0.21, "largest_move_of_a_slab_atom_Å": 0.14, "wavenumbers_cm-1": "968i 65 106 122 148 226 245 263 281 292 334 362 393 398 418 433 437 499 524 553 602 640 667 759 765 806 815 966 995 1042 1052 1096 1129 1148 1163 1199 1231 1244 1307 1315 1348 1356 1412 1435 1446 1614 2733 2883 2923 2963 2965 2988 2995 3021", "structure_Å": "C1 0.00 0.00 1.57; H2 -0.85 0.48 2.13; C3 1.27 0.35 2.19; H4 1.28 1.03 3.05; C5 2.51 -0.18 1.68; C6 3.78 0.28 2.23; H7 3.76 0.97 3.08; C8 5.03 -0.26 1.76; H9 5.26 -1.85 1.78; C10 6.29 0.30 2.22; O11 7.43 -0.28 1.74; C12 6.43 1.07 3.51; H13 5.66 1.87 3.52; H14 6.16 0.38 4.33; C15 7.81 1.67 3.76; H16 8.10 2.35 2.95; H17 8.57 0.89 3.84; H18 7.80 2.24 4.70; Mo(s) -0.39 -1.51 0.09; Mo(s) -1.37 1.12 0.00; Mo(s) 1.33 1.08 0.05; Mo(s) 2.34 -1.59 0.06; Mo(s) 4.03 1.06 0.09; Mo(s) 5.01 -1.60 0.01; Mo(s) 6.78 1.07 0.09; Mo(s) 7.82 -1.57 0.10"}}, "run_times": ["a search for a fragment's poses with the learned potential PET-MAD (82 atoms): 480 s on 16 vCPUs (AMD EPYC).", "a search for a step's saddles with the learned potential PET-MAD (82 atoms): 246 s on 16 vCPUs (AMD EPYC).", "rev-vdW-DF2 search for a saddle and its ends in our DFT code, with the learned potential PET-MAD choosing the steps, 2 runs (82 atoms): 342 to 781 s each on 16 vCPUs (AMD EPYC).", "rev-vdW-DF2 relaxation of a slab in our DFT code (64 atoms): 29 s on 16 vCPUs (AMD EPYC).", "rev-vdW-DF2 single point on a slab in our DFT code, with a search for lower electronic states, 3 runs (64 to 82 atoms): 20 to 281 s each on 16 vCPUs (AMD EPYC).", "r²SCAN+rVV10 single point on a slab in our DFT code, with a search for lower electronic states, 2 runs (64 to 82 atoms): 166 to 181 s each on 16 vCPUs (AMD EPYC).", "optB88-vdW single point on a slab in our DFT code, with a search for lower electronic states, 2 runs (64 to 82 atoms): 41 to 56 s each on 16 vCPUs (AMD EPYC).", "RPBE single point on a slab in our DFT code, with a search for lower electronic states, 2 runs (64 to 82 atoms): 45 to 46 s each on 16 vCPUs (AMD EPYC).", "searches for saddles and their ends with a learned potential, and not DFT (82 atoms): 10 s on one shared H100.", "rev-vdW-DF2 force constants of an adsorbate by finite differences in our DFT code, 3 runs (82 atoms): 520 to 838 s each on 16 vCPUs (AMD EPYC)."]}